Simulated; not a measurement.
{"material": "amorphous C₅₄H₂₅Si₂₁ at 2.129 g/cm³", "family": "covalent amorphous films", "design": {"base": "C", "second": "Si", "second_percent": 21, "third": "H", "third_percent": 25, "fourth": null, "fourth_percent": 0, "packing": 84}, "nominal_atomic_percent": {"C": 54.0, "H": 25.0, "Si": 21.0}, "method": "One cell of this glass, which learned potentials quenched from the melt and DFT then relaxed. One cell's values scatter about the glass's. Springs hindered gas molecules from forming while it was hot, and where there is Si they also hinder any O from bonding to C or H. The density is an input. So fast a quench leaves far more dangling bonds than a real film has, and the composition may really crystallise or unmix. VASP then calculated the cells in r²SCAN+rVV10 at one k-point, without spin. A cell counts as relaxed if no force is over 0.15 eV/Å. A learned potential proposes how the ions follow a strain or a field, and directions in which it slides are pinned. That can leave one cell's modulus a fifth too high. The moduli are Voigt's averages, an upper bound. Neighbours are counted within 0.4 Å of the sum of their covalent radii but not across four-membered rings, and their means are over the atoms other than hydrogen. The mean bond length averages each kind of bond's median, and leaves out bonds to hydrogen. The formation energy is from the elements' crystals and molecules, whose runs had their own cutoff and k-meshes, with no correction. The electrons' responses are plain r²SCAN's. The spectrum is of independent electrons on a finer mesh, with the empty bands raised by HSE06's shift. The index is at 633 nm, from ε∞ in a finite field, with that spectrum's dispersion. A defect's absorption can pull a cell's index below √ε∞.", "check_against_measurements": {"summary": "Against measurements on deposited films, at their measured densities, this method's mean error, and its root-mean-square error in a change, were: Young's modulus 15% high and 31% (9 cases, and 4 with no value); index 31% high and 76% (10 cases, and 7 with no value); dielectric constant κ 4% low and 23% (13 cases, and 1 with no value). Over amorphous materials of all sorts, they were 1% high and 2% for 50 bond lengths, and 1% high and 13% for 53 coordination numbers. The index did no better than predicting no change. No formation energy or thermal conductivity was compared.", "properties": {"Young's modulus": {"bar": "missed, with an error in a change of 31%, against a bar of 22% and 143% for predicting no change", "least_change_taken_as_resolved": "37%"}, "dielectric constant κ": {"bar": "missed, with an error in a change of 23%, against a bar of 15% and 40% for predicting no change", "least_change_taken_as_resolved": "27%"}, "mean bond length": {"bar": "missed, with an error in a change of 2.7% among films, against a bar of 2% and 22% for predicting no change", "least_change_taken_as_resolved": "4%"}, "mean coordination number": {"bar": "missed, with an error in a change of 13% (15% among films), against a bar of 10% and 69% for predicting no change", "least_change_taken_as_resolved": "17%"}}, "failed": {"refractive index": "an error in a change of 76%, against a bar of 3.5% and 18% for predicting no change"}}, "atoms_in_the_cell": {"C": 65, "H": 30, "Si": 25}, "density_g_per_cm3": 2.129, "youngs_modulus_gpa": 158.235, "mean_coordination": 3.8, "mean_bond_length_angstrom": 1.76, "formation_energy_ev_per_atom": 0.292, "pressure_gpa": -0.193, "bulk_modulus_gpa": 98.088, "shear_modulus_gpa": 64.264, "failures": [], "structure_from_the_learned_potential": {"cubic_cell_side_angstrom": 10.568, "positions_angstrom": {"C": [[2.779, 0.481, 10.527], [1.593, 10.201, 10.373], [0.425, 7.258, 8.303], [5.104, 3.752, 5.483], [7.605, 9.789, 10.191], [5.789, 8.958, 3.482], [8.229, 6.438, 8.596], [10.002, 4.405, 7.381], [1.727, 3.174, 0.547], [0.996, 9.57, 0.833], [1.47, 9.982, 2.228], [3.01, 1.613, 9.592], [1.109, 2.349, 6.655], [10.243, 5.458, 3.642], [5.776, 4.889, 6.204], [0.047, 2.009, 7.822], [1.493, 6.203, 1.256], [10.313, 8.729, 0.53], [9.728, 6.746, 2.955], [6.472, 2.802, 10.309], [2.86, 5.871, 4.702], [9.897, 5.393, 10.547], [9.39, 3.016, 7.481], [0.158, 3.014, 5.602], [10.118, 0.555, 7.433], [3.83, 7.032, 5.286], [9.325, 2.477, 6.033], [4.052, 2.417, 10.291], [4.965, 3.499, 8.348], [9.527, 10.26, 8.503], [5.527, 9.477, 8.255], [2.364, 3.231, 6.809], [5.23, 9.295, 0.486], [0.08, 4.512, 6.028], [8.378, 0.172, 9.222], [7.927, 2.909, 8.198], [2.944, 10.552, 2.376], [5.169, 2.923, 9.578], [7.723, 3.277, 9.647], [2.952, 5.73, 7.71], [5.095, 8.046, 10.343], [6.96, 5.506, 1.015], [3.019, 1.101, 1.339], [6.965, 5.972, 8.289], [2.2, 2.881, 2.873], [9.295, 0.86, 1.649], [5.823, 0.05, 8.9], [2.278, 6.534, 0.068], [3.585, 3.174, 3.17], [4.319, 1.931, 1.1], [1.882, 2.121, 1.587], [10.183, 5.504, 5.039], [4.612, 3.122, 2.043], [6.127, 10.342, 10.396], [7.312, 8.399, 9.652], [8.398, 7.758, 9.047], [7.714, 0.521, 6.32], [3.667, 7.626, 2.37], [9.192, 0.943, 6.167], [8.25, 6.963, 3.396], [5.936, 7.057, 7.95], [0.043, 4.317, 2.857], [5.442, 5.611, 3.275], [5.806, 8.187, 8.979], [2.603, 3.05, 9.961]], "H": [[0.437, 2.095, 8.834], [6.478, 7.596, 7.145], [7.81, 4.163, 3.311], [1.249, 9.232, 2.991], [6.486, 5.43, 5.566], [8.618, 1.1, 9.773], [1.438, 1.384, 6.267], [3.871, 2.363, 3.88], [7.128, 0.937, 5.496], [5.846, 3.141, 4.948], [9.599, 0.437, 5.286], [5.553, 2.922, 2.578], [0.411, 0.012, 7.044], [3.641, 10.384, 10.326], [9.179, 1.59, 0.84], [8.51, 2.91, 5.443], [3.237, 7.914, 5.553], [8.647, 1.215, 2.451], [2.995, 0.403, 3.391], [1.304, 10.019, 9.345], [7.635, 9.998, 6.269], [5.385, 9.451, 7.18], [6.738, 1.147, 2.111], [10.287, 7.585, 3.41], [2.938, 8.23, 8.681], [9.882, 6.444, 5.491], [6.356, 3.463, 0.612], [3.147, 1.386, 8.539], [5.938, 9.586, 4.362], [8.224, 7.063, 4.487]], "Si": [[0.436, 1.034, 2.345], [4.158, 2.514, 6.589], [0.599, 4.539, 1.087], [6.051, 1.293, 0.822], [4.574, 6.25, 6.882], [10.314, 6.925, 1.114], [1.987, 5.006, 6.231], [6.748, 7.376, 0.679], [6.568, 4.273, 7.746], [10.034, 8.55, 9.095], [7.182, 1.099, 8.01], [2.098, 7.006, 8.831], [7.402, 8.462, 2.599], [8.77, 9.7, 1.163], [0.586, 2.814, 3.787], [3.914, 6.882, 0.653], [7.235, 5.466, 2.901], [3.075, 4.007, 8.361], [5.113, 5.023, 1.487], [4.172, 4.605, 4.181], [8.202, 4.784, 10.467], [4.873, 7.32, 3.748], [2.272, 6.624, 2.951], [4.391, 9.317, 2.182], [9.982, 5.784, 8.585]]}}, "structure_relaxed_by_dft": {"cubic_cell_side_angstrom": 10.568, "positions_angstrom": {"C": [[2.718, 0.531, 10.553], [1.548, 10.231, 10.372], [0.401, 7.258, 8.314], [5.188, 3.723, 5.528], [7.527, 9.795, 10.224], [5.904, 8.903, 3.353], [8.17, 6.523, 8.546], [9.75, 4.423, 7.242], [1.613, 3.117, 0.38], [0.958, 9.572, 0.822], [1.419, 10.013, 2.234], [3.006, 1.585, 9.546], [0.962, 2.431, 6.592], [0.475, 5.644, 3.616], [5.811, 4.936, 6.241], [10.524, 2.082, 7.818], [1.664, 6.151, 1.102], [10.301, 8.7, 0.503], [9.985, 6.685, 2.954], [6.366, 2.807, 10.276], [3.146, 5.916, 4.701], [9.906, 5.342, 10.465], [9.241, 2.978, 7.47], [10.469, 3.005, 5.548], [10.101, 0.595, 7.505], [3.978, 7.136, 5.3], [9.161, 2.377, 6.041], [3.964, 2.462, 10.257], [4.887, 3.481, 8.285], [9.498, 10.317, 8.594], [5.509, 9.555, 8.241], [2.215, 3.358, 6.686], [5.123, 9.396, 0.445], [10.253, 4.46, 5.96], [8.337, 0.186, 9.277], [7.827, 2.859, 8.179], [2.885, 0.051, 2.399], [5.089, 2.955, 9.538], [7.706, 3.134, 9.661], [2.964, 5.783, 7.638], [4.961, 8.244, 10.282], [7.175, 5.148, 1.237], [2.927, 1.206, 1.373], [6.845, 5.991, 8.638], [1.956, 3.226, 2.837], [9.174, 0.736, 1.738], [5.78, 0.132, 8.903], [2.433, 6.558, 10.548], [3.431, 3.352, 3.165], [4.202, 2.045, 1.103], [1.758, 2.223, 1.568], [0.383, 5.542, 5.21], [4.468, 3.255, 2.024], [6.082, 10.422, 10.402], [7.229, 8.436, 9.628], [8.314, 7.84, 8.943], [7.711, 0.351, 6.359], [3.633, 7.628, 2.411], [9.163, 0.848, 6.218], [8.481, 6.793, 3.429], [5.882, 7.092, 8.049], [0.634, 4.277, 2.787], [5.596, 5.624, 3.324], [5.749, 8.278, 8.986], [2.531, 3.017, 9.834]], "H": [[0.375, 2.229, 8.816], [6.512, 7.533, 7.242], [7.908, 4.029, 3.693], [1.207, 9.266, 3.002], [6.547, 5.475, 5.625], [8.452, 1.225, 9.738], [1.307, 1.458, 6.214], [3.632, 2.437, 3.758], [7.13, 0.674, 5.487], [5.976, 3.078, 5.102], [9.634, 0.35, 5.359], [5.398, 3.023, 2.591], [0.423, 0.056, 7.16], [3.586, 10.417, 10.424], [8.931, 1.503, 0.985], [8.296, 2.736, 5.472], [3.33, 8.005, 5.501], [8.569, 0.987, 2.615], [2.932, 0.44, 3.428], [1.28, 10.04, 9.336], [7.668, 9.824, 6.412], [5.39, 9.517, 7.159], [6.626, 1.318, 2.16], [10.393, 7.665, 3.268], [2.904, 8.316, 8.597], [0.102, 6.53, 5.6], [6.267, 3.51, 0.547], [3.222, 1.286, 8.517], [6.154, 9.542, 4.207], [8.473, 7.014, 4.51]], "Si": [[0.343, 1.033, 2.301], [4.063, 2.509, 6.5], [0.66, 4.52, 0.908], [5.946, 1.37, 0.848], [4.613, 6.316, 6.894], [10.407, 6.859, 1.046], [2.095, 5.159, 6.046], [6.822, 6.933, 0.486], [6.502, 4.317, 7.822], [9.992, 8.543, 9.115], [7.121, 1.072, 7.98], [2.124, 7.042, 8.739], [7.448, 8.171, 2.477], [8.718, 9.583, 1.165], [0.429, 2.702, 3.812], [4.059, 6.935, 0.687], [7.41, 5.303, 3.081], [3.001, 4.027, 8.249], [5.282, 5.066, 1.563], [4.322, 4.607, 4.212], [8.331, 4.486, 0.05], [4.94, 7.327, 3.724], [2.251, 6.411, 2.996], [4.36, 9.329, 2.188], [9.858, 5.819, 8.503]]}}, "run_times": ["melt and quenches on learned NEPs in LAMMPS, and an anneal on PET-MAD-S 1.6, 6 runs (119 to 121 atoms): 3,969 to 8,143 s each on 4 vCPUs (AMD EPYC, Intel Xeon).", "r²SCAN+rVV10 relaxation in VASP, 4 runs (119 to 120 atoms): 589 to 1,353 s each on 16 vCPUs (AMD EPYC).", "r²SCAN response to a field in VASP, with no result: 86 s on 16 vCPUs (AMD EPYC).", "r²SCAN+rVV10 elastic constants in VASP, 4 runs (119 to 120 atoms): 676 to 1,353 s each on 16 vCPUs (AMD EPYC, Intel Xeon).", "HSE06 levels in VASP, 2 runs (119 to 120 atoms): 63 to 155 s each on 16 vCPUs (AMD EPYC, Intel Xeon).", "r²SCAN optical spectrum in VASP, 2 runs (119 to 120 atoms): 395 to 513 s each on 16 vCPUs (AMD EPYC).", "r²SCAN response to a field in VASP (119 atoms): 2,226 s on 16 vCPUs (AMD EPYC).", "r²SCAN response to a field in VASP (again, by damped steps, as the Born charges had missed their sum rule) (119 atoms): 6,524 s on 16 vCPUs (AMD EPYC).", "r²SCAN+rVV10 force constants in VASP (119 atoms): 693 s on 16 vCPUs (AMD EPYC)."]}